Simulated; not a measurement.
{"formula": "Ca2Zn2Sn", "space_group": "Cmmm", "property": "plasma frequency and Fermi velocity", "method": {"name": "r²SCAN", "program": "The DFT code and BoltzTraP2 26.3.1", "known_error": "In our tests on 28 metals, its plasma frequencies missed the measured ones by 13% in the median and were mostly too high, most of all in the magnets Fe and FeSn, at 1.7 and 2.6 times the measured."}, "notes": ["BoltzTraP2 interpolated the bands from 736 irreducible k-points. The sums over the Fermi surface are at 300 K, without spin–orbit coupling. The plasma frequency is Drude's, unscreened. All electrons are taken to have one mean free path λ, which isn't calculated. Correlations that make electrons heavier are left out."], "values": {"plasma_frequency_eV": 4.95, "rms_fermi_velocity_1e5_m_per_s": 7.75, "resistivity_times_mean_free_path_1e-16_ohm_m2": 17.0, "lowest_plasma_frequency_eV": 3.06, "highest_plasma_frequency_eV": 6.97, "resistivity_times_mean_free_path_along_best_axis_1e-16_ohm_m2": 9.53, "resistivity_times_mean_free_path_along_worst_axis_1e-16_ohm_m2": 36.4}, "structure": {"cell": {"a": 4.569, "b": 13.943, "c": 3.702}, "sites": [["Ca", "4i", 0, 0.1207, 0], ["Zn", "4j", 0, 0.2938, 0.5], ["Sn", "2c", 0.5, 0, 0.5]], "relaxed_in": "r²SCAN", "starting_structure": "a calculated one from the Alexandria database"}, "ground_state": {"method": "r²SCAN", "program": "dft", "energy_above_hull_meV_per_atom": 65, "magnetic_order": "none"}, "notes_on_the_results": {"notes": ["The plasma frequency is 6.97 eV along c, 3.94 along a and 3.06 along b, with a root mean square of 4.95. On their own k-mesh, these sums have 0.37 states per eV and atom at the Fermi level.", "The resistivity times λ is 9.53 × 10⁻¹⁶ Ω m² along c, 22.8 along a and 36.4 along b, with a harmonic mean of 17.0."]}, "run_times": {"this_property": ["r²SCAN single point with band energies, 4 runs (5 atoms, 384 k-points): from 10 s (bands at 120 k-points) to 18 s (bands at 320 k-points) on 4 vCPUs (AMD EPYC), summing to 60 s.", "r²SCAN single point with band energies (5 atoms, 384 k-points, bands at 736 k-points): 9 s on 16 vCPUs (AMD EPYC).", "BoltzTraP2, band interpolation and Boltzmann transport, 3 runs (5 atoms, 4 bands): from 10 s (285 irreducible k-points) to 12 s (120 irreducible k-points) on 4 vCPUs (Intel Xeon), summing to 32 s.", "Together these used 8.5 vCPU-minutes."]}}